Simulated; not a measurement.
{"formula": "YRh2PdB", "space_group": "P4/mmm", "property": "relaxed structure and formation energy", "method": {"name": "r²SCAN", "program": "dft", "known_error": "On alloys and other crystals with few anions or none in our tests, it missed measured formation enthalpies by 0.05 eV per atom and volumes by 1.5% on average. Its competing phases and elements may have used one too. Put on one zero, their energies agreed within 0.13 meV per atom in nine of ten, but about one magnetic run in fifty ended in another state."}, "notes": ["A learned potential took the relaxation's first steps, and DFT finished it. No distortion of lower symmetry was looked for, except any that an order of spins or orbitals brings, so the crystal may be unstable against one.", "The hull is built from a list of measured and predicted phases of these elements, in the same method. Most of those were relaxed by a learned potential and then loosely by DFT, which in a few left the potential's cell as it was.", "In our tests the cohesive energies of 22 transition metals missed by 0.4 eV per atom on average, and a compound carries its elements' errors in proportion.", "The states at the Fermi level are averaged over about 0.1 eV.", "Our list of phases has no other structure of this formula, so none was compared."], "structure": {"cell": {"a": 4.192, "c": 4.218}, "sites": [["Y", "1a", 0, 0, 0], ["Rh", "2e", 0, 0.5, 0.5], ["Pd", "1c", 0.5, 0.5, 0], ["B", "1d", 0.5, 0.5, 0.5]], "relaxed_in": "r²SCAN", "before_relaxation": {"source": "a calculated one from the Open Quantum Materials Database", "space_group": "P4/mmm", "cell": {"a": 4.229, "c": 4.247}, "sites": [["Y", "1a", 0, 0, 0], ["Rh", "2e", 0, 0.5, 0.5], ["Pd", "1c", 0.5, 0.5, 0], ["B", "1d", 0.5, 0.5, 0.5]]}}, "values": {"formation_energy_eV_per_atom": -0.835, "energy_above_hull_meV_per_atom": 0, "cohesive_energy_eV_per_atom": 5.89, "band_gap_eV": 0.0, "states_at_fermi_level_per_eV_per_atom": 0.05, "unenhanced_sommerfeld_coefficient_mJ_per_K2_per_mol_of_atoms": 0.12, "density_g_per_cm3": 9.23, "volume_Å3_per_atom": 14.82, "magnetic_order": "none", "dimensions_of_bonding": 3, "is_polar": false, "nearest_neighbours_Å": {"Rh–B": 2.1, "Pd–B": 2.11, "Y–Pd": 2.96}, "neighbours": {"Y": "4 Pd at 2.96 Å and 8 Rh at 2.97 Å [cuboctahedron]", "Rh": "2 B at 2.10 Å (180° apart), 4 Rh at 2.96 Å, 4 Y at 2.97 Å and 4 Pd at 2.97 Å", "Pd": "2 B at 2.11 Å (180° apart), 4 Y at 2.96 Å and 8 Rh at 2.97 Å", "B": "4 Rh at 2.10 Å and 2 Pd at 2.11 Å [BRh₄Pd₂ octahedron]"}, "lowest_mixture_of_other_formulas": [{"formula": "YRh3B", "space_group": "Pm-3m", "share_of_atoms": 0.526, "formation_energy_eV_per_atom": -0.828, "structure_is_from": "the Materials Project"}, {"formula": "Y2Pd6B", "space_group": "R-3m", "share_of_atoms": 0.3, "formation_energy_eV_per_atom": -0.847, "structure_is_from": "Alexandria"}, {"formula": "Y3Rh8B6", "space_group": "Fmmm", "share_of_atoms": 0.131, "formation_energy_eV_per_atom": -0.787, "structure_is_from": "our own calculations"}, {"formula": "Y2Rh9B6", "space_group": "P6/mmm", "share_of_atoms": 0.044, "formation_energy_eV_per_atom": -0.702, "structure_is_from": "the Materials Project"}], "energy_above_that_mixture_meV_per_atom": -13}, "notes_on_the_results": {"notes": ["The formation energy is relative to hcp Y (ferromagnetic in r²SCAN, unlike the real metal; the moments lower it by about 40 meV per atom), fcc Rh, fcc Pd (ferromagnetic in r²SCAN, unlike the real metal; the moments lower it by about 10 meV per atom) and α-rhombohedral B.", "No lower state came from starting with parallel spins.", "Its electrons could fill whole bands, but these overlap the next by at least 1.51 eV."]}, "run_times": {"relaxation_and_ground_state": ["The learned potential PET-MAD, first guess at the structure, which DFT may not use (5 atoms): 9 s on 4 vCPUs (Intel Xeon).", "r²SCAN single point, 5 runs (5 atoms): from 7 s (128 k-points, spin-polarised) to 9 s (1,152 k-points) on 4 vCPUs (AMD EPYC), summing to 39 s.", "r²SCAN relaxation (5 atoms, 490 k-points, 5 steps): 11 s on 4 vCPUs (AMD EPYC).", "r²SCAN single point with band energies (5 atoms, 588 k-points, bands at 270 k-points): 12 s on 4 vCPUs (AMD EPYC).", "Together these used 4.7 vCPU-minutes."]}}